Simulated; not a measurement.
{"film": "amorphous In–Zn oxide (In:Zn = 2:1)", "defect": "one added H", "method": "Plane-wave PAW DFT in VASP 6.6.1, with the potentials In_d, Ga_d_GW, Zn, O and H, at 450 eV, in a periodic amorphous cell of about 72 metal atoms, made self-consistent at the one k-point (¼, ¼, ¼). Each run begins with a rough one in PBEsol, which in a charged cell gives a BRMIX warning, as it starts from neutral atoms. Every run is a single point at a structure that r²SCAN relaxed in our DFT code, in a cell that a learned potential had quenched. A defect's structure is a minimum from a search about one site. It needn't be the lowest there, nor its charge the stable one. The cell has one defect for about 100 O, and a uniform background cancels any charge. Its O are matched to the perfect film's by the least movement, which also names any vacant site, and a distance from the defect is from the nearest of that site and its H. The O K edge is the absorption of X-rays by one O's 1s electron, in the dipole approximation, as the mean of three polarisations. The cell is made self-consistent, without spin, with a whole 1s electron or half of one taken from that O and from the cell, in the meta-GGA r²SCAN or LAK. With that density held, the empty levels are found at four special k-points. A line's energy is its level, plus the cost in total energy of the whole hole in the same functional, plus one constant for each method, which puts crystalline ZnO's highest peak at 537.6 eV, the median of seven published spectra, which span 1.1 eV. Lines are Gaussians, 1 eV wide at half height, and there are no vibrations or excitations of a second electron. Everything is for 528 to 548 eV. The edge is where the cross-section first reaches 0.25 Mb, the mean energy is weighted by it, and a peak is a maximum that stands out by 3% of the highest. An initial-state shift is the depth of r²SCAN's 1s level with no hole, less the mean in the perfect cell. For that, the levels of the half of the atoms that lie furthest from the defect are aligned with the perfect cell's. The O is the hydroxyl's, or at a vacancy the one within 4 Å whose level the vacancy changes most, up or down. It's compared with the O at the same site of the perfect film. A film's spectrum would be the mean over all its O. The initial-state shifts aren't corrected for the charged defect's periodic images or background. In, Ga and Zn count as bonded to O within 2.65, 2.35 and 2.5 Å, and to H within 2.45, 2.2 and 2.25, and H to O within 1.3.", "film's_making": "The film is modelled by 8 cubic, periodic and stoichiometric cells of 168 atoms, with no surface and no hydrogen of their own. A learned potential cooled each from a melt, at 30 K/ps from 1,900 to 700 K, at no pressure. Most compositions were cooled more slowly, but those like this one then tend to crystallise. r²SCAN relaxed the cells to zero pressure, though a cube keeps a shear stress of about 1 GPa, and aged them: it put a vacancy (neutral, and +2) or a proton at each O, or a hydride beside each metal atom, relaxed, undid that and relaxed again, and kept any form that was over 0.04 eV lower with no O–O or metal–metal bond. A wider search can still find lower ones. A sputtered or ALD film isn't made so, and its structure may differ.", "known_errors": "At three sites in r²SCAN with a whole hole, a 3×3×3 mesh in place of the four k-points changed the cross-section by 1% on average, and moved the edge and peaks by at most 0.1 eV, though a faint peak can come or go. No larger cell was tried, and no second code has repeated a spectrum.", "lab_check": "Six measured peaks of crystalline β-Ga₂O₃, In₂O₃ and Mg(OH)₂ were compared with our nearest ones. On the scale that we had fixed beforehand, from the highest peaks of ZnO and MgO, r²SCAN's with a whole hole were 1.0 eV off on average, or 30% of the peaks' spacing, which misses our bar of 15%. That matched different peaks of MgO, so after seeing the spectra we set the scale here on ZnO alone. On it the miss is 0.5 eV (15%) with a whole hole in either functional, which is no fresh test. Half a hole does as well on the oxides, but gives no separate first peak in the hydroxide. The heights weren't checked, and we found no measured spectrum of a film like these or of a defect.", "series": "O K edges: added H atoms in amorphous In–Zn oxide (In:Zn = 2:1)", "cell": {"name": "cell 3, site 147", "atoms_with_no_defect": "In48 Zn24 O96", "side_Å": 13.03, "film's_density_g/cm³": 6.48}, "charge": "+1", "hydrogen_is": "a hydroxyl", "atoms_within_4_Å_of_the_defect_or_described_below,_by_their_numbers_in_this_cell,_xyz_in_Å": "H 168: 0.00 0.00 0.00; O 103: -0.79 0.57 0.10; O 136: 1.53 0.01 1.32; O 105: 0.21 -2.45 -0.14; In 11: -0.15 1.37 2.16; Zn 68: -2.61 -0.04 -0.27; In 8: 0.67 -1.78 1.86; In 22: -0.77 2.03 -1.67; O 102: 1.58 -1.03 -2.16; O 142: 1.32 2.26 -1.36; In 34: -0.48 -1.60 -2.44; O 149: -1.28 0.33 -2.67; O 159: -0.70 -0.58 3.04; Zn 67: 2.35 0.80 -2.02; O 147: -0.39 3.21 1.06; O 85: -3.08 -0.97 1.44; O 83: -2.90 1.90 -1.06; In 24: 2.08 -2.82 -1.11; In 1: 1.67 3.33 0.53; O 77: 1.67 2.25 2.78", "about_this_form": ["The film doesn't go back once this defect is undone, so its changes include a lasting rearrangement."], "O": "atom 103", "is": "a hydroxyl's O", "neighbours_(and_how_many_O_each_metal_has)": "Zn at 1.96 Å (4 O), In at 2.30 Å (6 O), In at 2.30 Å (5 O); H at 0.975 Å", "from_the_defect_Å": 0.98, "in_the_perfect_film": "Zn at 1.94 Å (4 O), In at 2.17 Å (5 O), In at 2.28 Å (5 O), In at 2.33 Å (5 O)", "moved_from_there_Å": 0.22, "initial-state_shift_in_r²SCAN_eV": 1.12, "of_which_the_change_from_the_perfect_film_eV": 0.93, "absorption_in_the_perfect_film": {"cross-section_in_Mb_at_every_0.5_eV_from_528_eV": {"r²SCAN, whole hole": "0.00 0.00 0.00 0.00 0.01 0.03 0.11 0.28 0.53 0.73 0.89 0.93 0.86 0.77 0.69 0.63 0.61 0.70 0.81 0.79 0.63 0.51 0.50 0.55 0.57 0.54 0.50 0.47 0.49 0.55 0.53 0.45 0.43 0.44 0.37 0.30 0.30 0.32 0.32 0.30 0.29", "r²SCAN, half a hole": "0.00 0.00 0.00 0.01 0.03 0.09 0.20 0.37 0.52 0.70 0.88 0.97 0.97 0.87 0.77 0.73 0.77 0.87 0.97 0.89 0.72 0.66 0.69 0.72 0.68 0.62 0.57 0.56 0.64 0.70 0.62 0.54 0.55 0.51 0.42 0.39 0.40 0.39 0.36 0.34 0.35", "LAK, whole hole": "0.00 0.00 0.00 0.00 0.01 0.04 0.12 0.30 0.55 0.74 0.88 0.89 0.82 0.75 0.67 0.59 0.58 0.68 0.78 0.75 0.60 0.48 0.47 0.53 0.55 0.54 0.50 0.46 0.46 0.53 0.52 0.45 0.42 0.42 0.36 0.30 0.30 0.32 0.31 0.30 0.29"}, "peaks_in_eV_(and_Mb)": {"r²SCAN, whole hole": "533.3 (0.94), 537.2 (0.82), 539.9 (0.57), 542.6 (0.56), 546.7 (0.32)", "r²SCAN, half a hole": "533.7 (0.99), 537.1 (0.97), 539.4 (0.72), 542.4 (0.70)", "LAK, whole hole": "533.2 (0.90), 537.1 (0.79), 540.0 (0.55), 542.7 (0.54)"}, "edge_eV": {"r²SCAN, whole hole": 531.43, "r²SCAN, half a hole": 531.16, "LAK, whole hole": 531.38}, "mean_energy_eV": {"r²SCAN, whole hole": 538.4, "r²SCAN, half a hole": 538.55, "LAK, whole hole": 538.39}}, "absorption_with_the_defect": {"cross-section_in_Mb_at_every_0.5_eV_from_528_eV": {"r²SCAN, whole hole": "0.00 0.00 0.00 0.00 0.00 0.00 0.00 0.00 0.01 0.04 0.14 0.32 0.53 0.68 0.77 1.03 1.31 1.14 0.96 0.89 0.90 0.83 0.73 0.60 0.51 0.51 0.56 0.68 0.76 0.70 0.59 0.56 0.61 0.60 0.50 0.40 0.36 0.39 0.44 0.44 0.39", "r²SCAN, half a hole": "0.00 0.00 0.00 0.00 0.00 0.00 0.00 0.01 0.03 0.09 0.20 0.32 0.46 0.60 0.66 0.72 0.76 0.74 0.83 1.03 1.18 1.14 0.95 0.74 0.65 0.64 0.72 0.84 0.89 0.81 0.71 0.73 0.82 0.78 0.63 0.49 0.45 0.49 0.55 0.54 0.48", "LAK, whole hole": "0.00 0.00 0.00 0.00 0.00 0.00 0.00 0.00 0.01 0.04 0.13 0.31 0.53 0.69 0.79 1.10 1.37 1.14 0.92 0.83 0.82 0.79 0.71 0.61 0.50 0.49 0.51 0.62 0.73 0.72 0.62 0.54 0.57 0.59 0.51 0.41 0.36 0.37 0.43 0.43 0.39"}, "peaks_in_eV_(and_Mb)": {"r²SCAN, whole hole": "536.0 (1.31), 542.0 (0.76), 544.2 (0.62), 547.2 (0.45)", "r²SCAN, half a hole": "538.1 (1.19), 541.9 (0.89), 544.1 (0.83), 547.2 (0.56)", "LAK, whole hole": "536.0 (1.37), 542.2 (0.74), 544.4 (0.60), 547.2 (0.44)"}, "edge_eV": {"r²SCAN, whole hole": 533.32, "r²SCAN, half a hole": 533.21, "LAK, whole hole": 533.35}, "mean_energy_eV": {"r²SCAN, whole hole": 539.7, "r²SCAN, half a hole": 540.28, "LAK, whole hole": 539.67}}, "change_from_the_perfect_film_eV": {"edge": {"r²SCAN, whole hole": 1.89, "r²SCAN, half a hole": 2.04, "LAK, whole hole": 1.97}, "mean energy": {"r²SCAN, whole hole": 1.29, "r²SCAN, half a hole": 1.73, "LAK, whole hole": 1.28}}, "run_times": ["r²SCAN ground state, with core levels and field gradients, in VASP, 2 runs (168 to 169 atoms): 655 to 779 s each on 16 vCPUs (AMD EPYC, Intel Xeon).", "r²SCAN single point with a core hole, and its absorption at that density, in VASP, 2 runs (168 to 169 atoms): 1,775 to 2,044 s each on 16 vCPUs (Intel Xeon).", "r²SCAN single point with half a core hole, and its absorption at that density, in VASP, 2 runs (168 to 169 atoms): 2,041 to 2,104 s each on 16 vCPUs (AMD EPYC, Intel Xeon).", "LAK single point with a core hole, and its absorption at that density, in VASP, 2 runs (168 to 169 atoms): 1,491 to 2,218 s each on 16 vCPUs (Intel Xeon).", "LAK ground state, with core levels and field gradients, in VASP, 2 runs (168 to 169 atoms): 573 to 752 s each on 16 vCPUs (AMD EPYC)."]}